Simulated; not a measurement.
{"material": "amorphous Si₅₉Sr₂₄La₁₇ oxynitride with 34% N", "nominal_atomic_percent": {"La": 6.99, "N": 20.02, "O": 38.86, "Si": 24.26, "Sr": 9.87}, "how_its_cells_were_made": "The learned potential PET-MAD-S 1.6 cooled 6 melts of about 100 atoms (starting temperature 4000 to 4300 K) at 88 to 94 K/ps, with its pressure corrected to DFT's, to 45% of their starting temperature, and then to 300 K in a few ps. VASP, in r²SCAN+rVV10 without spin, then relaxed each glass's atoms and volume at 0 K. Springs kept the hot anions from pairing. So fast a quench leaves more disorder than a real glass has, and the composition may really crystallise or unmix.", "cell": "Number 1 of 6. One cell's values scatter about the glass's.", "atoms_in_the_cell": {"La": 7, "N": 21, "O": 39, "Si": 25, "Sr": 10}, "structure": {"method": "A learned potential's quench, last relaxed in r²SCAN+rVV10 by our DFT code.", "cubic_cell_side_angstrom": 11.423, "positions_angstrom": {"La": [[1.67, 2.31, 2.64], [7.04, 2.6, 1.17], [3.92, 5.7, 0.39], [3.81, 2.06, 5.92], [10.56, 2.45, 5.56], [5.85, 8.77, 9.79], [3.83, 8.54, 4.04]], "N": [[5.47, 10.29, 3.67], [7.58, 5.28, 8.2], [9.84, 3.64, 9.03], [10.14, 10.71, 3.03], [7.17, 10.13, 6.14], [0.46, 10.15, 7.55], [9.19, 10.69, 8.35], [7.34, 3.39, 3.47], [1.71, 6.12, 11.09], [10.53, 2.2, 2.42], [0.89, 6.43, 2.47], [2.59, 8.84, 6.32], [7.61, 8.43, 8.41], [6.75, 11.02, 9.05], [0.35, 4.91, 6.53], [6.19, 3.44, 10.11], [0.33, 4.13, 0.86], [9.37, 4.96, 2.18], [3.65, 6.86, 2.47], [6.03, 1.08, 4.62], [1.1, 8.76, 10.0]], "O": [[8.39, 0.72, 1.55], [3.57, 1.09, 3.59], [1.58, 3.14, 4.9], [10.71, 6.71, 0.4], [6.15, 6.24, 10.37], [2.25, 5.76, 4.72], [5.68, 3.43, 5.64], [5.42, 0.95, 1.69], [1.92, 1.12, 0.56], [1.19, 11.41, 9.87], [4.89, 8.71, 7.66], [8.64, 1.3, 10.08], [3.39, 3.34, 10.34], [9.4, 7.78, 2.35], [10.92, 11.4, 0.67], [7.79, 6.06, 4.18], [2.99, 4.19, 6.75], [4.88, 4.87, 8.59], [10.9, 1.34, 7.61], [11.24, 1.99, 10.48], [8.33, 6.59, 0.17], [4.48, 10.92, 6.24], [10.09, 11.09, 5.8], [9.24, 3.21, 0.22], [0.39, 9.43, 4.77], [8.5, 10.04, 11.0], [3.58, 7.39, 9.83], [6.24, 5.28, 1.36], [1.44, 6.47, 8.5], [8.13, 2.27, 5.9], [9.69, 4.39, 4.72], [2.91, 4.38, 2.5], [0.62, 0.7, 4.43], [4.53, 2.08, 8.33], [3.04, 10.39, 8.54], [10.19, 6.23, 8.26], [0.09, 7.64, 6.54], [5.01, 7.13, 5.21], [6.18, 7.99, 0.8]], "Si": [[6.74, 6.54, 0.49], [1.96, 7.32, 9.94], [5.06, 0.51, 3.22], [10.5, 11.23, 7.39], [0.59, 0.75, 11.18], [2.39, 5.87, 3.02], [1.42, 10.06, 8.99], [0.62, 5.79, 0.91], [3.76, 9.72, 7.17], [7.59, 10.01, 7.77], [4.64, 3.37, 9.32], [6.4, 4.96, 9.33], [8.46, 4.67, 3.69], [9.14, 4.99, 8.51], [9.72, 2.52, 10.24], [9.41, 6.49, 1.4], [8.29, 11.11, 9.81], [0.22, 6.27, 7.43], [6.89, 2.56, 4.9], [11.01, 10.88, 4.44], [9.95, 0.64, 2.01], [5.98, 10.86, 5.25], [0.95, 9.07, 6.3], [1.78, 4.51, 5.74], [10.3, 3.61, 1.5]], "Sr": [[1.1, 4.0, 9.67], [7.13, 7.41, 6.21], [10.68, 6.56, 4.35], [9.72, 8.32, 9.69], [0.02, 8.98, 1.6], [7.16, 1.98, 8.05], [5.42, 5.26, 3.78], [7.69, 9.78, 2.06], [3.73, 6.54, 7.21], [3.77, 0.75, 10.41]]}}, "density": {"method": "The volume that VASP's r²SCAN+rVV10 gave after the learned potential's quench.", "known_error": "It was 4% from the measured density (root mean square) in 45 oxide glasses and dense films.", "g_per_cm3": 3.86}, "thermal_conductivity": {"method": "Calculated by the harmonic theory of Allen and Feldman, in r²SCAN+rVV10 without spin, by our plane-wave PAW DFT code. That relaxed the cell's atoms again at its volume, to 0.003 eV/Å, and found its force constants by perturbation theory, at 500 eV and Γ. They were interpolated to 4×4×4 wavevectors, with the long-ranged forces of the Born charges. A mode's diffusivity sums its couplings to the others by the heat flux, and we gave that sum's delta function a Gaussian's standard deviation of 1.3 meV, which is four spacings of the lower half of the modes. The modes have Bose–Einstein statistics, and the structure is frozen at every temperature. Anharmonicity, the long free paths of sound waves, any electrons' heat and a film's interfaces are left out.", "known_error": "It usually reads low, and it failed its check on films. For about 55 bulk oxide glasses at room temperature, it gave a median 0.8 of the measured value, and 0.65 to 1.1 for eight in ten. About a quarter of those were measured as diffusivities, which we multiplied by our own heat capacities. For 19 oxide and nitride films the median was 0.8 too, but that range was 0.5 to 1.6, and it predicted the changes between one laboratory's films no better than assuming none. In–Zn and In–Ga–Zn oxides read 0.45 to 0.75, and no oxide of Hf or Zr could be checked. Other temperatures are nearly unchecked, and the cold values can be much lower still, as Si₃N₄'s was at 100 K.", "at_300_k_w_per_m_k": 0.646, "along_x_y_and_z_at_300_k_w_per_m_k": [0.617, 0.631, 0.691], "by_temperature_w_per_m_k": {"100 K": 0.349, "150 K": 0.464, "200 K": 0.544, "250 K": 0.603, "300 K": 0.646, "400 K": 0.705, "500 K": 0.741, "600 K": 0.764}}, "dielectric_response": {"method": "Perturbation theory in r²SCAN+rVV10 by our DFT code, on a shifted 2×2×2 mesh, with the ions' part from the harmonic modes at Γ. One soft mode can dominate that part in a cell.", "known_error": "These weren't themselves checked against measurements. In 356 oxide cells both constants were a median 2% above those of a method in VASP, whose static constant erred by about 25% against measured oxides. That one was 1.6 to 1.8 times too high for five of nine films with much La or Zr, and only 0.4 to 0.6 of the four highest measured constants, those of Nb₂O₅, SrTa₂O₆, LaLuO₃ and a bismuth borate.", "electronic_dielectric_constant": 3.33, "static_dielectric_constant": 10.7, "mean_born_charges_e": {"La": 3.82, "N": -2.32, "O": -2.0, "Si": 3.01, "Sr": 2.49}}, "run_times": ["r²SCAN+rVV10 relaxation, perturbation theory with a field and Allen–Feldman sums in our DFT code (102 atoms): 581 s on 16 vCPUs (AMD EPYC)."]}